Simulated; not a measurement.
{"formula": "Cs4Cu3F10", "space_group": "C2", "property": "band gap", "method": {"name": "HSE06, without phonons or spin–orbit coupling", "program": "dft", "known_error": "In our tests on 44 magnetic insulators of 3d metals, HSE06 missed the measured gap, mostly an edge of absorption, by 0.7 eV on average, and was usually too wide."}, "notes": ["Excitations within a partly filled d shell can absorb light far below this gap.", "Coordinates of k are in the reciprocal axes of the conventional cell.", "The remaining notes are on the crystal's structure and ground state.", "r²SCAN can choose the wrong magnetic order, or give one to a crystal that really has none."], "caution": "The crystal's structure or ground state is in some doubt; see the notes after the results.", "values": {"band_gap_eV": 4.45, "gap_type": "direct", "valence_top_at": "zone-boundary point k = (1, 0, 0)", "conduction_bottom_at": "zone-boundary point k = (1, 0, 0)", "least_direct_gap_eV": 4.45, "sizes_of_the_largest_moments_within_atomic_spheres_μB": {"Cu": 0.81}}, "structure": {"cell": {"a": 14.046, "b": 6.253, "c": 7.945, "beta": 116.68}, "sites": [["Cs", "4c", 0.0363, 0, 0.2893], ["Cs", "4c", 0.1874, 0.5049, 0.7834], ["Cu", "2a", 0, 0.4775, 0], ["Cu", "4c", 0.1956, 0.5057, 0.312], ["F", "4c", 0.0637, 0.4999, 0.3282], ["F", "4c", 0.1059, 0.2668, 0.047], ["F", "4c", 0.1129, 0.6893, 0.0776], ["F", "4c", 0.1815, 0.0107, 0.7247], ["F", "4c", 0.2491, 0.7821, 0.5043]], "relaxed_in": "r²SCAN", "starting_structure": "a measured one from the Crystallography Open Database"}, "ground_state": {"method": "r²SCAN", "program": "dft", "energy_above_hull_meV_per_atom": 3, "band_gap_eV": 1.24, "magnetic_order": "ferromagnetic", "kind_of_order_is_decided_in_this_method": false}, "notes_on_the_results": {"notes": ["Both edges belong to the minority spin.", "The valence bands are as high at the zone-boundary point k = (0, 0, 0.5), to within 0.01 eV.", "The remaining notes are on the crystal's structure and ground state.", "The crystal's relaxation began in space group P-1 with 17 atoms in the primitive cell, and didn't keep that symmetry.", "The magnetic order is undecided, since an order that lay near or below parallel spins in rougher runs has no final run on this structure."]}, "run_times": {"this_property": ["HSE06 single point with band energies (17 atoms, 24 k-points, bands at 4 k-points, spin-polarised): 88 s on 16 vCPUs (AMD EPYC)."]}}